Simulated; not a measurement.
{"formula": "SnV3Cl8", "space_group": "R-3m", "property": "magnetic ground state among collinear orders", "method": {"name": "r²SCAN+U+rVV10 (U = 1 eV on V)", "program": "dft", "known_error": "On oxides and halides with a U in our tests, it told rightly whether a magnet has a net moment or is an antiferromagnet in 158 of 184, missed measured ordered moments by 0.3 μB on average, and gave an order to 10 of 11 that really have none. Its competing phases and elements may have used any of our builds. Put on one zero, their energies agreed within 0.13 meV per atom in nine of ten, but about one magnetic run in fifty ended in another state."}, "notes": ["The moments are spins alone, and a site's is that within a sphere whose radius is about 0.4 of its atom's shortest bond.", "The values with spin–orbit coupling rest on a further run, with no atom moved and the spins started along c. All the others leave it out.", "In our tests on five chlorides and bromides, the gap in r²SCAN with a U was up to 1.5 eV too narrow."], "caution": "Some of these results are doubtful; see the notes after them.", "values": {"magnetic_order": "antiferromagnetic", "kind_of_order_is_decided_in_this_method": false, "net_moment_μB_per_formula_unit": 0.0, "site_moments_μB": {"V": [2.52, -2.52]}, "with_spin_orbit": {"sizes_of_spin_moments_μB": {"V": 2.52}}, "without_it_on_the_same_k_points": {"sizes_of_spin_moments_μB": {"V": 2.52}}, "list_of_orders": [{"order": "the ground state's order (spins opposed in none of the V–V pairs at 3.79 Å, all at 6.18 Å and none at 6.56 Å)", "energy_meV_per_magnetic_atom": -0.5}, {"order": "parallel spins", "energy_meV_per_magnetic_atom": 0}, {"order": "spins opposed in 2/3 of the V–V pairs at 3.79 Å, 2/3 at 6.18 Å and 1/3 at 6.56 Å", "energy_meV_per_magnetic_atom": 1.1}, {"order": "spins opposed in 2/3 of the V–V pairs at 3.79 Å, 1/3 at 6.18 Å and 1/3 at 6.56 Å", "energy_meV_per_magnetic_atom": 1.1}]}, "structure": {"cell": {"a": 7.57, "c": 17.328}, "sites": [["Sn", "3a", 0, 0, 0], ["V", "9e", 0.5, 0, 0], ["Cl", "6c", 0, 0, 0.2562], ["Cl", "18h", 0.1502, 0.8498, 0.5858]], "relaxed_in": "r²SCAN+U+rVV10 (U = 1 eV on V)", "starting_structure": "a calculated one from the Alexandria database"}, "ground_state": {"method": "r²SCAN+U+rVV10", "program": "dft", "energy_above_hull_meV_per_atom": 64}, "notes_on_the_results": {"notes": ["By their coarse meshes of k-points, the list's energies can be several meV off.", "The crystal's relaxation began in space group C2/m with 12 atoms in the primitive cell, and ended within 0.03 Å of the higher symmetry of space group R-3m.", "The magnetic order is undecided, since the lowest states are too close to rank with confidence. One of them has a net moment of 9.0 μB per formula unit, and the values are for another. Spins are parallel out to 3.79 Å, and opposed in all of the V–V pairs at 6.18 Å and in none at 6.56 Å. The spins form alternating (001) layers, 5.8 Å apart.", "This is the lowest state found from 12 collinear starts. The list's distances and energies, per V, are from rougher runs with fewer k-points, on the structure relaxed from parallel spins. With the two compared states relaxed and with the full k-points, this state lies 0.5 meV per V below parallel spins. The gap depends on the order: in r²SCAN+U+rVV10 and on the same k-points, another state, with a net moment of 9.0 μB per formula unit, has a gap that is 0.24 eV narrower. In the rougher runs, an opposed order at +1.2 meV per V has a gap in r²SCAN+U+rVV10 that is 0.46 eV wider than parallel spins'. The list leaves out further states, from +1.2 up."]}}